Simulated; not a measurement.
{"formula": "TaCo4Al5", "space_group": "P4/mmm", "property": "Bader charges", "method": {"name": "r²SCAN, with Bader's analysis of the density", "program": "our DFT code", "known_error": "In our tests on over 100 crystals, our DFT code's and VASP's mean charges of an element differed by 0.01 e in the median, and by about 0.3 e at most, in perchlorates, where our DFT code's match a calculation with all the electrons."}, "notes": ["Sites are numbered by element in the order of the structure's list, and are given only where an element's atoms differ by 0.05 e or more.", "A Bader charge is not an oxidation state: in a salt it's usually smaller, and in an alloy it also counts how the atoms share the space.", "Our own script averages the atoms' charges, and gives any maximum of the density on a bond between two like atoms of a non-metal or metalloid to those atoms.", "Electrons between the atoms, as in an electride, count as an atom's unless the density has a maximum there.", "The values leave out spin–orbit coupling.", "The remaining notes are on the crystal's structure and ground state.", "r²SCAN puts the magnetic metals Cr, Fe and Co too low in energy beside many of their compounds, so one that has been made can seem unstable, most of all where that element is among its competing phases.", "r²SCAN can give a metal moments that are too large, or that the real one lacks, and can choose the wrong order."], "caution": "The crystal's structure or ground state is in some doubt; see the notes after the results.", "structure": {"cell": {"a": 2.838, "c": 15.374}, "sites": [["Ta", "1a", 0, 0, 0], ["Co", "2g", 0, 0, 0.2228], ["Co", "2g", 0, 0, 0.4079], ["Al", "1d", 0.5, 0.5, 0.5], ["Al", "2h", 0.5, 0.5, 0.1325], ["Al", "2h", 0.5, 0.5, 0.3158]], "relaxed_in": "r²SCAN", "starting_structure": "a calculated one from the Alexandria database"}, "values": {"mean_charges_e": {"Ta": -0.25, "Co": -2.12, "Al": 1.74}, "charges_of_unlike_sites_e": {"Co1": -2.2, "Co2": -2.03, "Al1": 2.02, "Al2": 1.33, "Al3": 2.02}, "mean_basin_volumes_Å3": {"Ta": 19.5, "Co": 18.3, "Al": 6.2}}, "ground_state": {"method": "r²SCAN", "program": "our DFT code", "energy_above_hull_meV_per_atom": 21, "magnetic_order": "antiferromagnetic"}, "notes_on_the_results": {"notes": ["The remaining notes are on the crystal's structure and ground state.", "In its magnetic order, a distortion strains the crystal by up to 0.7%, which is averaged out in the structure that is given."]}, "run_times": {"this_property": ["Our DFT code, r²SCAN single point with Bader charges (20 atoms, 392 k-points, spin-polarised): 95 s on 16 vCPUs (AMD EPYC)."]}}